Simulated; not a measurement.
{"formula": "Mn2I3Cl", "space_group": "C2/m", "property": "refractive index and optical absorption", "method": {"name": "r²SCAN+U+rVV10 by independent particles, moved to HSE06's gap, without excitons, local fields, phonons or spin–orbit coupling", "program": "dft", "known_error": "We have no test on magnets, and in our tests on 54 other crystals with direct gaps over 1.2 eV, it missed the refractive index measured below the gap by 3% on average."}, "notes": ["In a magnet one shift for all transitions is crude, and those within an ion's own shell, which colour many such crystals, are missing. Local fields would lower the index and the absorption most for light polarised perpendicular to its layers. In our tests on four layered semiconductors, that index less the one within the layers was 0.2 to 0.6 too high, so a large birefringence may be half the real one, and a small one many times too small or of the wrong sign. If p, d or f levels of I form a band edge, spin–orbit coupling mixes them, which can brighten a weak or forbidden transition, though not one that parity forbids.", "Spin–orbit coupling, which is left out, narrows the band gap by an estimated 0.10 eV, and may move the onsets by as much.", "The onsets share the error of HSE06's gap. We have no test on such magnets, and in our tests on 44 magnetic insulators of 3d metals HSE06 missed the measured gap by 0.7 eV on average.", "Coordinates of k are in the reciprocal axes of the conventional cell.", "The remaining notes are on the crystal's structure and ground state.", "In our tests on five chlorides and bromides, the gap in r²SCAN with a U was up to 1.5 eV too narrow.", "r²SCAN+U+rVV10 can choose the wrong magnetic order, or give one to a crystal that really has none."], "structure": {"cell": {"a": 17.825, "b": 4.054, "c": 13.805, "beta": 128.85}, "sites": [["Mn", "4i", 0.2446, 0, 0.1232], ["Mn", "4i", 0.2541, 0, 0.6319], ["I", "4i", 0.1192, 0, 0.1871], ["I", "4i", 0.3715, 0, 0.5464], ["I", "4i", 0.3752, 0, 0.0705], ["Cl", "4i", 0.167, 0, 0.7258]], "relaxed_in": "r²SCAN+U+rVV10 (U = 1.7 eV on Mn)", "starting_structure": "a calculated one from the Alexandria database"}, "values": {"refractive_index_at_long_wavelengths": 2.07, "electronic_permittivity": 4.29, "refractive_index_at_589_nm": 2.14, "refractive_index_at_589_nm_by_polarisation": {"nearly perpendicular to the bc plane": 2.11, "at 3° from c": 2.15, "along b": 2.17}, "birefringence_at_long_wavelengths": 0.051, "birefringence_at_589_nm": 0.062, "abbe_number": 20, "onset_of_direct_absorption_at_1_per_μm_eV": 3.95, "onset_above_band_gap_eV": 0.52, "onset_of_direct_absorption_at_10_per_μm_eV": 4.56, "direct_absorption_at_589_nm_per_μm": 0, "efficiency_of_an_ideal_solar_cell_0.5_μm_thick_by_direct_absorption_percent": 0.1}, "ground_state": {"method": "r²SCAN+U+rVV10", "program": "dft", "energy_above_hull_meV_per_atom": 21, "magnetic_order": "antiferromagnetic"}, "notes_on_the_results": {"notes": ["Every transition is moved up by 0.49 eV, which makes the least direct gap 3.44 eV, as in HSE06. That is also its band gap.", "The transition across r²SCAN+U+rVV10's least direct gap, at the zone-boundary point k = (0, 0, 0.5), is forbidden or nearly so: its Kane energy 2|p|²/m is under 0.01 eV. The first transition at that point whose mean Kane energy is 1 eV or more lies 1.24 eV higher.", "Direct absorption that is under 1 per μm, but can still matter in a thick piece, begins at the least direct gap of 3.44 eV.", "The polarisations' onsets lie close together: their spread, from where one reaches 1 per μm to where all do, is 0.04 eV.", "Up to 10 eV, the mean ε₂, smoothed by 0.1 eV, has a peak of 6.7 at 7.4 eV."]}, "run_times": {"this_property": ["HSE06 single point with band energies (12 atoms, 24 k-points, bands at 2 k-points, spin-polarised): 2.1 min on 16 vCPUs (Intel Xeon).", "PBEsol+U single point (12 atoms, 12 k-points, spin-polarised): 7 s on 4 vCPUs (AMD EPYC).", "HSE06 single point (12 atoms, 24 k-points, spin-polarised): 42 s on 16 vCPUs (Intel Xeon).", "r²SCAN+U+rVV10 single point with independent-particle optics (12 atoms, 120 k-points, 60-point k-mesh for the optics, 176 bands, k·p interpolation between the k-points, spin-polarised): 2.0 min on 16 vCPUs (Intel Xeon).", "r²SCAN+U+rVV10 single point with independent-particle optics (12 atoms, 120 k-points, 1 k-point for the optics, 48 empty bands, spin-polarised): 2.5 min on 16 vCPUs (Intel Xeon).", "Together these used 2.0 vCPU-hours."]}}